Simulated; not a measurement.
{"material": "amorphous Hf₆₂Si₃₈ oxynitride with 37% N", "nominal_atomic_percent": {"Hf": 23.07, "N": 23.23, "O": 39.56, "Si": 14.14}, "how_its_cells_were_made": "The learned potential PET-MAD-S 1.6 cooled 6 melts of about 100 atoms (starting temperature 4200 to 4500 K) at 93 to 98 K/ps, with its pressure corrected to DFT's, to 45% of their starting temperature, and then to 300 K in a few ps. VASP, in r²SCAN+rVV10 without spin, then relaxed each glass's atoms and volume at 0 K. Springs kept the hot anions from pairing. So fast a quench leaves more disorder than a real glass has, and the composition may really crystallise or unmix.", "cell": "Number 5 of 6. One cell's values scatter about the glass's.", "atoms_in_the_cell": {"Hf": 22, "N": 22, "O": 39, "Si": 14}, "structure": {"method": "A learned potential's quench, last relaxed in r²SCAN+rVV10 by our DFT code.", "cubic_cell_side_angstrom": 10.756, "positions_angstrom": {"Hf": [[10.45, 4.93, 7.42], [3.63, 5.3, 0.12], [10.03, 8.02, 5.61], [3.3, 4.86, 7.23], [5.55, 6.84, 8.18], [4.68, 1.02, 0.63], [2.19, 7.18, 3.19], [1.82, 2.16, 6.19], [6.82, 3.17, 7.35], [3.27, 8.5, 0.4], [8.77, 3.68, 10.41], [8.08, 4.34, 4.63], [0.43, 3.9, 2.16], [9.26, 6.6, 2.67], [7.25, 0.32, 4.89], [7.9, 1.29, 1.84], [0.01, 9.07, 0.47], [9.54, 1.87, 7.05], [2.28, 7.77, 8.28], [5.41, 6.36, 2.75], [4.49, 8.69, 5.76], [0.19, 0.46, 3.8]], "N": [[9.26, 0.11, 0.17], [1.51, 0.55, 7.52], [0.4, 7.24, 9.87], [3.46, 1.16, 9.59], [8.81, 4.02, 6.43], [5.67, 5.42, 0.5], [7.59, 1.5, 6.4], [0.37, 9.75, 5.18], [1.97, 9.47, 9.79], [0.42, 8.59, 7.44], [7.29, 2.98, 0.8], [8.17, 6.41, 4.51], [9.47, 6.78, 7.33], [6.13, 4.39, 2.91], [3.91, 2.95, 3.8], [2.21, 4.21, 5.63], [3.7, 6.83, 1.72], [6.73, 1.84, 3.57], [10.04, 2.6, 1.03], [6.52, 7.69, 9.84], [3.59, 6.96, 9.72], [3.52, 0.56, 2.08]], "O": [[8.44, 2.81, 8.69], [4.55, 3.15, 0.9], [5.66, 2.47, 8.83], [6.33, 7.48, 6.41], [1.44, 2.32, 2.85], [3.18, 8.34, 4.3], [10.08, 5.52, 1.09], [6.46, 0.28, 1.22], [8.96, 0.38, 3.48], [1.58, 4.93, 0.48], [0.86, 1.21, 10.03], [1.58, 8.34, 1.65], [4.82, 9.68, 10.65], [2.31, 0.89, 4.6], [0.14, 7.06, 4.0], [9.27, 8.8, 9.49], [3.6, 2.65, 7.19], [9.64, 4.43, 3.33], [3.43, 4.01, 9.2], [5.5, 10.27, 5.36], [1.59, 5.84, 7.77], [7.06, 10.33, 9.27], [5.92, 7.9, 4.02], [8.19, 8.96, 5.2], [5.48, 4.93, 7.66], [9.41, 0.23, 8.15], [2.75, 9.17, 6.75], [1.95, 5.01, 3.1], [0.48, 0.09, 1.69], [9.65, 8.29, 1.82], [7.38, 6.83, 1.72], [3.81, 6.88, 7.0], [10.44, 4.66, 9.43], [0.47, 3.05, 7.46], [10.64, 1.8, 5.28], [8.05, 5.53, 10.14], [6.16, 3.71, 5.39], [4.06, 5.71, 4.21], [5.07, 8.93, 8.11]], "Si": [[5.63, 3.08, 3.92], [5.98, 3.9, 1.25], [6.98, 6.47, 0.14], [0.31, 5.7, 10.51], [10.61, 1.11, 0.52], [3.05, 4.41, 4.2], [2.01, 0.36, 9.2], [8.67, 10.37, 9.42], [2.95, 1.59, 3.23], [4.04, 2.49, 8.77], [7.18, 7.65, 5.04], [1.24, 9.87, 6.65], [10.14, 7.77, 8.52], [5.9, 9.23, 9.49]]}}, "density": {"method": "The volume that VASP's r²SCAN+rVV10 gave after the learned potential's quench.", "known_error": "It was 4% from the measured density (root mean square) in 45 oxide glasses and dense films.", "g_per_cm3": 7.01}, "thermal_conductivity": {"method": "Calculated by the harmonic theory of Allen and Feldman, in r²SCAN+rVV10 without spin, by our plane-wave PAW DFT code. That relaxed the cell's atoms again at its volume, to 0.003 eV/Å, and found its force constants by perturbation theory, at 500 eV and Γ. They were interpolated to 4×4×4 wavevectors, with the long-ranged forces of the Born charges. A mode's diffusivity sums its couplings to the others by the heat flux, and we gave that sum's delta function a Gaussian's standard deviation of 1.4 meV, which is four spacings of the lower half of the modes. The modes have Bose–Einstein statistics, and the structure is frozen at every temperature. Anharmonicity, the long free paths of sound waves, any electrons' heat and a film's interfaces are left out.", "known_error": "It usually reads low, and it failed its check on films. For about 55 bulk oxide glasses at room temperature, it gave a median 0.8 of the measured value, and 0.65 to 1.1 for eight in ten. About a quarter of those were measured as diffusivities, which we multiplied by our own heat capacities. For 19 oxide and nitride films the median was 0.8 too, but that range was 0.5 to 1.6, and it predicted the changes between one laboratory's films no better than assuming none. In–Zn and In–Ga–Zn oxides read 0.45 to 0.75, and no oxide of Hf or Zr could be checked. Other temperatures are nearly unchecked, and the cold values can be much lower still, as Si₃N₄'s was at 100 K.", "at_300_k_w_per_m_k": 0.631, "along_x_y_and_z_at_300_k_w_per_m_k": [0.637, 0.607, 0.648], "by_temperature_w_per_m_k": {"100 K": 0.31, "150 K": 0.423, "200 K": 0.511, "250 K": 0.579, "300 K": 0.631, "400 K": 0.701, "500 K": 0.743, "600 K": 0.77}}, "dielectric_response": {"method": "Perturbation theory in r²SCAN+rVV10 by our DFT code, on a shifted 2×2×2 mesh, with the ions' part from the harmonic modes at Γ. One soft mode can dominate that part in a cell.", "known_error": "These weren't themselves checked against measurements. In 356 oxide cells both constants were a median 2% above those of a method in VASP, whose static constant erred by about 25% against measured oxides. That one was 1.6 to 1.8 times too high for five of nine films with much La or Zr, and only 0.4 to 0.6 of the four highest measured constants, those of Nb₂O₅, SrTa₂O₆, LaLuO₃ and a bismuth borate.", "electronic_dielectric_constant": 4.31, "static_dielectric_constant": 13.6, "mean_born_charges_e": {"Hf": 4.73, "N": -2.74, "O": -2.34, "Si": 3.39}}, "run_times": ["r²SCAN+rVV10 relaxation, perturbation theory with a field and Allen–Feldman sums in our DFT code (97 atoms): 642 s on 16 vCPUs (AMD EPYC)."]}